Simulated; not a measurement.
{"material": "amorphous SiO₂/largely crystalline HfO₂ with an oxide layer of 75% P and 25% Sr", "family": "dipole layers between amorphous silica and largely crystalline hafnia", "design": {"dopant": "Sr", "codopant": "P", "share": 75}, "added_cations_1e14_per_cm2": {"P": 5.44, "Sr": 1.81}, "method": "Learned potentials made this structure. NEP89 quenched the two films, and PET-MAD relaxed them, and then, with every mass set to 25 u, melted the middle of the stack at 5000 K, held it at 3200 K for 4.5 ps, cooled it to 1400 K in 9 ps and then to 100 K, and relaxed it. r²SCAN at 500 eV (PAW, Γ point, dipole correction) then relaxed it for up to 12 steps, towards 0.12 eV/Å. Atoms tagged 0 stayed where the potentials put them, and those tagged 2 moved as one body. The undoped stacks' and crystalline oxides' values were calculated beforehand in the DFT code, with the same PAW files. A threshold shift is the vacuum step of a blank, which is the same stack with a layer of HfO₂, less this stack's. In trials with P alone, no chain of bonds joined the silica to the hafnia in 3 of 16 cells. The shift of such a cell is that of two separate faces with the oxide between them, and not of a bonded gate stack.", "check_against_measurements": "This method missed its check: for six elements, differences between mean shifts were 0.32 V off, where 0.25 was allowed and predicting no change gives 0.44. That supports a large change's direction, and not its size. The other quantities are unchecked. No measured shift was compared for P. Measured with Sr alone, in other stacks: the most negative of five caps of unknown dose (Kirsch et al., Applied Physics Letters, 2008), whose shifts were 0.25 to 0.6 V in size (Sivasubramani et al., VLSI Symposium 2007).", "limits": "There is no silicon channel, gate metal or fixed charge, and the layer was put at the interface by hand. The potentials have no explicit long-range electrostatics. PET-MAD's energies favour large dipoles more than r²SCAN's do, so it probably exaggerates differences between layers. The slab's free faces can set its gap. The melt's height is fixed by an assumed volume for each oxide, which the added thickness mostly repeats.", "note": "This is one small glass. Its step scatters from glass to glass by 0.6 to 1.2 V, depending on the layer, so only the mean of many is a prediction. A state's shares are as the DFT code divides it among the atoms, and another division would give other shares.", "zero_of_the_shifts": "The blank only adds HfO₂ to HfO₂, which should shift nothing, yet its vacuum step lies 0.26 ± 0.05 V from that of the stack with no layer, for an unknown cause. So the zero of these shifts is unsure by about that much, and those from the blank were mostly more negative than the measured ones.", "threshold_shift_of_all_cells_V": {"mean": -0.526, "standard_error": 0.096, "cells": 126, "mean_from_the_stack_with_no_layer": -0.262}, "r2SCAN": {"vacuum_step_hafnia_less_silica_eV": 0.08, "slab_gap_eV": 3.841, "highest_filled_state_shares": {"O": 0.96, "Si": 0.0, "Hf": 0.04, "P": 0.0, "Sr": 0.0}, "lowest_empty_state_shares": {"O": 0.4, "Si": 0.0, "Hf": 0.59, "P": 0.01, "Sr": 0.0}, "threshold_shift_V": -1.775, "largest_force_left_eV_per_angstrom": 0.371, "dopants": {"P": {"effective_coordination_number": 3.88, "oxygen_bond_angstrom": 1.541, "share_of_its_oxygens_on_Si": 0.0, "share_of_its_oxygens_on_Hf": 0.74}, "Sr": {"effective_coordination_number": 6.3, "oxygen_bond_angstrom": 2.598, "share_of_its_oxygens_on_Si": 0.17, "share_of_its_oxygens_on_Hf": 0.42}}, "Si_O_Si_bridges": 48, "oxygens_on_one_Si": 0, "O_O_bonds": 0}, "structure_from_the_learned_potentials": {"cell_angstrom": [10.5, 10.5, 30.0], "elements": "O O O O O Si Si O O O O O O O Si O O Si O O O Si Si Si Si O O Si O O O Si O Si O O O O O O O Si O O O Si O Si O O Si Si O O Si O Si O O Si Si O O O Si O Si O O Si O Si O O O O Hf Hf O Hf Hf O O O O O O O O Hf O O Hf Hf O Hf O Hf Hf O O O Hf O Hf Hf O Hf O Hf O O O O Hf O Hf Hf O Hf O Hf O Hf O O O O O O O O O O O O O O O Hf Hf Hf O O O O O O O O O P O P O O O O Sr O O O P O O P P P Sr", "tags": "0001000011000001111000010111010011111001001001101011111011010011100111102112122122111112222121222111112112221121221212221112111222121122212121121111111111111111111111111", "positions_angstrom": [[8.595, 2.858, 5.18], [7.49, 2.323, 7.491], [4.572, 2.184, 7.775], [4.4, 6.376, 12.035], [8.938, 7.068, 8.432], [7.246, 3.088, 6.082], [4.482, 1.883, 6.186], [7.182, 4.684, 6.364], [7.882, 2.997, 11.707], [4.924, 0.054, 9.32], [0.291, 10.341, 7.845], [3.583, 8.041, 5.728], [9.866, 8.601, 6.139], [5.073, 6.066, 6.293], [10.054, 2.414, 5.783], [7.824, 5.673, 10.658], [1.906, 5.586, 12.04], [4.883, 1.668, 9.242], [3.757, 2.182, 10.287], [5.875, 2.416, 5.502], [7.478, 7.368, 6.33], [3.532, 6.531, 6.332], [8.811, 2.454, 8.413], [4.524, 7.983, 11.776], [6.568, 6.095, 6.867], [10.008, 4.643, 11.538], [2.5, 10.051, 10.344], [3.918, 2.208, 11.904], [2.935, 6.519, 7.853], [3.412, 4.965, 9.958], [10.207, 0.818, 5.445], [3.209, 9.513, 6.316], [3.696, 3.758, 12.364], [10.183, 8.842, 11.637], [0.85, 9.732, 12.37], [2.914, 1.052, 12.481], [9.005, 1.149, 9.342], [2.65, 5.409, 5.519], [6.499, 6.269, 8.488], [6.301, 2.194, 9.828], [4.184, 0.282, 5.941], [2.167, 3.931, 6.06], [0.98, 5.719, 9.574], [8.343, 9.506, 7.957], [10.048, 2.59, 7.393], [7.678, 6.801, 9.485], [5.476, 1.902, 12.311], [9.527, 10.202, 8.855], [8.816, 3.744, 9.351], [0.786, 3.398, 5.356], [3.393, 5.168, 11.583], [2.4, 10.073, 11.972], [10.019, 9.39, 10.13], [4.309, 8.186, 10.16], [0.578, 5.816, 11.16], [2.064, 4.099, 7.694], [3.702, 9.491, 9.405], [3.368, 8.873, 12.514], [1.741, 9.798, 5.721], [8.594, 4.245, 10.858], [8.673, 8.107, 7.163], [3.147, 9.31, 7.918], [0.026, 7.276, 11.534], [5.952, 8.589, 12.291], [7.308, 9.135, 11.578], [3.262, 2.797, 5.655], [2.335, 5.307, 8.765], [7.373, 8.219, 10.226], [7.259, 0.278, 11.431], [6.778, 1.823, 11.328], [8.734, 9.002, 12.355], [0.245, 10.005, 6.255], [3.955, 2.711, 24.753], [10.472, 2.761, 21.168], [3.364, 5.525, 16.478], [1.513, 2.71, 24.814], [8.678, 8.332, 20.794], [2.662, 4.459, 24.388], [9.163, 7.959, 22.799], [10.214, 9.799, 18.232], [0.074, 6.209, 23.289], [9.203, 9.714, 24.749], [3.473, 1.042, 18.322], [1.5, 8.821, 18.687], [7.72, 5.56, 19.705], [5.067, 9.65, 21.191], [2.733, 6.976, 20.445], [9.203, 2.714, 24.752], [6.761, 2.711, 24.806], [2.662, 0.959, 24.387], [6.442, 0.962, 22.988], [1.86, 4.772, 19.849], [7.908, 4.461, 24.38], [1.145, 2.843, 19.554], [1.513, 9.708, 24.812], [0.076, 2.711, 23.283], [9.165, 0.968, 22.796], [10.411, 4.299, 16.794], [9.094, 0.976, 20.705], [5.162, 6.073, 21.252], [8.441, 7.816, 14.784], [4.73, 6.185, 18.873], [2.662, 7.958, 24.389], [3.06, 2.484, 20.359], [0.959, 6.816, 19.573], [5.324, 6.212, 23.279], [6.438, 4.462, 22.989], [7.909, 7.96, 24.381], [9.152, 9.564, 16.495], [3.809, 4.936, 20.176], [3.915, 0.962, 22.802], [7.288, 7.903, 17.082], [6.762, 6.212, 24.805], [3.955, 9.714, 24.759], [6.618, 6.488, 18.406], [3.914, 7.965, 22.802], [3.02, 9.481, 17.501], [7.912, 0.962, 24.379], [1.19, 0.96, 22.998], [0.078, 9.709, 23.282], [10.181, 6.255, 21.058], [8.94, 4.327, 20.606], [8.423, 10.308, 19.067], [5.324, 2.711, 23.28], [6.593, 4.928, 16.999], [0.123, 1.081, 19.192], [7.619, 10.022, 21.244], [1.188, 4.462, 23.002], [1.515, 6.209, 24.82], [3.958, 6.212, 24.756], [10.204, 9.643, 21.139], [6.763, 9.712, 24.807], [1.103, 6.016, 17.69], [9.696, 7.937, 19.068], [9.16, 4.467, 22.797], [3.911, 4.465, 22.799], [9.203, 6.21, 24.76], [6.713, 8.047, 19.816], [1.19, 7.956, 23.0], [6.306, 10.127, 19.61], [5.324, 9.712, 23.283], [4.501, 7.872, 20.581], [4.459, 3.436, 18.691], [6.44, 7.962, 22.99], [0.194, 2.391, 15.602], [7.965, 2.629, 20.55], [7.106, 3.878, 14.805], [10.07, 4.098, 18.85], [1.296, 0.37, 16.808], [1.093, 5.49, 15.449], [8.874, 5.402, 16.039], [7.716, 4.369, 16.095], [8.496, 3.177, 16.748], [5.797, 0.074, 16.178], [2.742, 1.982, 15.476], [4.412, 8.962, 18.786], [5.87, 1.42, 15.496], [6.257, 0.171, 17.617], [4.6, 3.553, 15.924], [2.3, 7.786, 16.327], [5.375, 1.468, 19.952], [4.464, 9.85, 16.04], [8.029, 8.612, 15.927], [1.524, 2.892, 17.479], [6.943, 9.747, 15.389], [2.063, 6.26, 16.394], [1.495, 1.836, 16.267], [4.129, 2.027, 19.293], [8.298, 1.572, 14.872]]}, "structure_after_r2SCAN": {"cell_angstrom": [10.5, 10.5, 30.0], "elements": "O O O O O Si Si O O O O O O O Si O O Si O O O Si Si Si Si O O Si O O O Si O Si O O O O O O O Si O O O Si O Si O O Si Si O O Si O Si O O Si Si O O O Si O Si O O Si O Si O O O O Hf Hf O Hf Hf O O O O O O O O Hf O O Hf Hf O Hf O Hf Hf O O O Hf O Hf Hf O Hf O Hf O O O O Hf O Hf Hf O Hf O Hf O Hf O O O O O O O O O O O O O O O Hf Hf Hf O O O O O O O O O P O P O O O O Sr O O O P O O P P P Sr", "tags": "0001000011000001111000010111010011111001001001101011111011010011100111102112122122111112222121222111112112221121221212221112111222121122212121121111111111111111111111111", "positions_angstrom": [[8.595, 2.858, 5.18], [7.49, 2.323, 7.491], [4.572, 2.184, 7.775], [4.391, 6.349, 12.057], [8.938, 7.068, 8.432], [7.246, 3.088, 6.082], [4.482, 1.883, 6.186], [7.182, 4.684, 6.364], [7.812, 3.026, 11.679], [4.896, 0.028, 9.327], [0.291, 10.341, 7.845], [3.583, 8.041, 5.728], [9.866, 8.601, 6.139], [5.073, 6.066, 6.293], [10.054, 2.414, 5.783], [7.826, 5.68, 10.662], [1.889, 5.607, 12.023], [4.862, 1.644, 9.244], [3.712, 2.136, 10.274], [5.875, 2.416, 5.502], [7.478, 7.368, 6.33], [3.532, 6.531, 6.332], [8.811, 2.454, 8.413], [4.515, 7.951, 11.798], [6.568, 6.095, 6.867], [10.001, 4.598, 11.498], [2.458, 9.986, 10.364], [3.866, 2.187, 11.889], [2.935, 6.519, 7.853], [3.405, 4.97, 9.958], [10.207, 0.818, 5.445], [3.209, 9.513, 6.316], [3.643, 3.732, 12.319], [10.164, 8.795, 11.624], [0.827, 9.65, 12.432], [2.861, 1.026, 12.478], [9.012, 1.149, 9.337], [2.65, 5.409, 5.519], [6.499, 6.269, 8.488], [6.268, 2.146, 9.855], [4.184, 0.282, 5.941], [2.167, 3.931, 6.06], [0.969, 5.711, 9.557], [8.343, 9.506, 7.957], [10.048, 2.59, 7.393], [7.682, 6.799, 9.491], [5.419, 1.865, 12.328], [9.527, 10.202, 8.855], [8.779, 3.75, 9.333], [0.786, 3.398, 5.356], [3.372, 5.16, 11.586], [2.383, 10.034, 11.993], [9.996, 9.414, 10.158], [4.299, 8.166, 10.182], [0.555, 5.777, 11.146], [2.064, 4.099, 7.694], [3.68, 9.462, 9.418], [3.357, 8.846, 12.539], [1.741, 9.798, 5.721], [8.566, 4.232, 10.852], [8.673, 8.107, 7.163], [3.147, 9.31, 7.918], [-0.032, 7.241, 11.476], [5.947, 8.557, 12.309], [7.294, 9.134, 11.611], [3.262, 2.797, 5.655], [2.335, 5.307, 8.765], [7.408, 8.22, 10.26], [7.253, 0.259, 11.447], [6.754, 1.813, 11.373], [8.738, 8.969, 12.436], [0.245, 10.005, 6.255], [5.345, 0.561, 24.73], [11.88, 0.64, 21.15], [4.803, 3.358, 16.386], [2.903, 0.56, 24.791], [10.063, 6.112, 20.786], [4.053, 2.309, 24.365], [10.553, 5.809, 22.776], [11.556, 7.679, 18.235], [1.464, 4.059, 23.266], [10.594, 7.564, 24.727], [4.799, -1.075, 18.323], [2.847, 6.661, 18.602], [9.106, 3.451, 19.705], [6.494, 7.492, 21.155], [4.073, 4.913, 20.424], [10.593, 0.564, 24.729], [8.152, 0.562, 24.784], [4.052, -1.191, 24.364], [7.832, -1.188, 22.966], [3.277, 2.668, 19.854], [9.299, 2.311, 24.358], [2.538, 0.73, 19.538], [2.903, 7.558, 24.79], [1.466, 0.561, 23.261], [10.555, -1.182, 22.773], [11.855, 2.195, 16.758], [10.501, -1.148, 20.668], [6.532, 3.943, 21.221], [9.911, 5.767, 14.593], [6.112, 4.053, 18.84], [4.052, 5.808, 24.367], [4.497, 0.424, 20.345], [2.348, 4.68, 19.534], [6.714, 4.062, 23.256], [7.828, 2.312, 22.967], [9.299, 5.81, 24.359], [10.484, 7.411, 16.458], [5.216, 2.766, 20.164], [5.305, -1.188, 22.779], [8.744, 5.591, 16.902], [8.152, 4.062, 24.782], [5.345, 7.564, 24.736], [8.002, 4.341, 18.362], [5.304, 5.815, 22.78], [4.37, 7.34, 17.474], [9.302, -1.188, 24.356], [2.581, -1.19, 22.975], [1.468, 7.559, 23.26], [11.556, 4.139, 21.035], [10.33, 2.21, 20.592], [9.792, 8.393, 18.939], [6.715, 0.561, 23.258], [8.039, 2.718, 17.038], [1.588, -1.066, 19.222], [9.056, 7.856, 21.145], [2.579, 2.312, 22.979], [2.905, 4.059, 24.797], [5.348, 4.062, 24.733], [11.577, 7.452, 21.056], [8.153, 7.562, 24.784], [2.567, 3.843, 17.652], [11.029, 5.808, 19.019], [10.55, 2.317, 22.774], [5.301, 2.315, 22.777], [10.594, 4.061, 24.738], [8.113, 5.928, 19.702], [2.58, 5.806, 22.978], [7.719, 8.002, 19.572], [6.714, 7.562, 23.261], [5.868, 5.736, 20.534], [5.868, 1.295, 18.63], [7.83, 5.812, 22.968], [1.614, 0.272, 15.539], [9.372, 0.509, 20.552], [8.487, 1.575, 14.888], [11.504, 2.028, 18.856], [2.629, -1.756, 16.779], [2.511, 3.344, 15.413], [10.27, 3.194, 15.947], [9.141, 2.144, 16.12], [9.952, 1.014, 16.82], [7.145, -2.175, 16.099], [4.156, -0.181, 15.507], [5.744, 6.832, 18.745], [7.24, -0.829, 15.422], [7.626, -2.094, 17.53], [6.046, 1.34, 15.949], [3.727, 5.622, 16.273], [6.766, -0.672, 19.888], [5.798, 7.63, 15.966], [9.439, 6.424, 15.806], [2.887, 0.757, 17.46], [8.274, 7.491, 15.307], [3.51, 4.104, 16.344], [2.874, -0.3, 16.247], [5.515, -0.099, 19.25], [9.719, -0.737, 15.026]]}, "run_times": ["melt and quench of 2 cells with the learned potential PET-MAD, 64 runs (169 atoms): 3,320 to 8,867 s each on 4 vCPUs (AMD EPYC).", "r²SCAN relaxation, 127 runs (169 atoms): 142 to 1,340 s each on 16 vCPUs (AMD EPYC, Intel Xeon).", "HSE06 single point, 4 runs (169 atoms): 420 to 1,516 s each on 16 vCPUs (AMD EPYC, Intel Xeon)."]}